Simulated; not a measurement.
{"formula": "NaAcOCl2", "space_group": "P4/nmm", "property": "orbital make-up of the electronic states", "method": {"name": "r²SCAN, with Löwdin's projections of the states", "program": "our DFT code", "known_error": "In our tests on 61 crystals, our DFT code and VASP agreed within 0.05 eV on a centre and 1 point on a share nine times in ten, but another choice of orbitals often changes a share by 10 to 60% of itself, and typically moves a centre by 0.1 eV, or by 0.3 for an early metal's d and 0.7 for a metal's p."}, "notes": ["Our DFT code projects the states on free atoms' orbitals, made orthogonal by Löwdin's method, and our own script averages over energy, so counts and shares are approximate.", "A shell's centre is the mean energy of the middle 80% of its filled states, over all its element's atoms, and its marks are the means around their 10% and 90% points. Its count includes its share of the bonds, so a formally empty shell has one too.", "What a shell has below the lowest energy that is counted, as in the 2s bands of N, O and F, is left out, so its count can be short.", "Energies are from the valence-band top, and states are counted down to −12 eV. A shell may have gaps between its marks, so its centre is a mean and needn't be a level. Weight in a distant band can pull a mark far out, and the centre too.", "The shares of the highest filled and the lowest empty state are means over any states that are degenerate with them. Those within 0.3 eV can differ, since a flatter band nearby can outweigh that state.", "The rest of the states lies in shells that aren't named, such as most elements' outer s, or in no orbital, as between the atoms. Most metals' empty p shells aren't projected on, so their neighbours' counts and shares take in part of that weight.", "The d shell of Ac is wide enough to take in part of the neighbours' states, so its weight in the filled states can be too high.", "The f shell of Ac is empty in the free atom, so its count is mixed in from other states, and its weight in the filled states depends much on the projection.", "r²SCAN puts the empty f levels of Ac too low, so their share of the lowest empty states can be too high.", "The values leave out spin–orbit coupling.", "The remaining notes are on the crystal's structure and ground state.", "The gap in r²SCAN is typically 20 to 30% too narrow, by our tests."], "values": {"filled_shells": {"Ac 6d": {"electrons_per_atom": 1.1, "centre_eV": -1.87, "lower_mark_eV": -2.9, "upper_mark_eV": -0.7}, "Ac 5f": {"electrons_per_atom": 0.4, "centre_eV": -1.28, "lower_mark_eV": -2.9, "upper_mark_eV": -0.2}, "O 2p": {"electrons_per_atom": 4.7, "centre_eV": -0.92, "lower_mark_eV": -2.1, "upper_mark_eV": -0.2}, "Cl 3p": {"electrons_per_atom": 5.6, "centre_eV": -1.67, "lower_mark_eV": -2.7, "upper_mark_eV": -0.8}}, "shares_within_0.3_eV_of_the_valence_band_top_percent": {"O 2p": 79, "Cl 3p": 8, "Ac 5f": 5, "Ac 6d": 3, "the rest": 5}, "shares_within_0.3_eV_of_the_conduction_band_bottom_percent": {"Ac 6d": 63, "Ac 5f": 23, "Cl 3p": 1, "the rest": 12}, "shares_of_the_highest_filled_state_percent": {"O 2p": 83, "Ac 5f": 5, "Cl 3p": 5, "Ac 6d": 3, "the rest": 4}, "shares_of_the_lowest_empty_state_percent": {"Ac 6d": 66, "Ac 5f": 23, "the rest": 11}}, "structure": {"origin_choice": 2, "cell": {"a": 4.17, "c": 13.102}, "sites": [["Na", "2c", 0.25, 0.25, 0.4047], ["Ac", "2c", 0.25, 0.25, 0.9002], ["O", "2a", 0.75, 0.25, 0], ["Cl", "2c", 0.25, 0.25, 0.2012], ["Cl", "2c", 0.25, 0.25, 0.6127]], "relaxed_in": "r²SCAN", "starting_structure": "a calculated one from the Alexandria database"}, "ground_state": {"method": "r²SCAN", "program": "our DFT code", "energy_above_hull_meV_per_atom": 36, "magnetic_order": "none"}, "run_times": {"this_property": ["Our DFT code, r²SCAN single point with density of states (10 atoms, 108 k-points, 845-point k-mesh for the density of states): 16 s on 16 vCPUs (Intel Xeon)."]}}